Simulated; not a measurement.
{"material": "amorphous SiO₂/largely crystalline HfO₂ with an oxide layer of 75% Tc and 25% B", "family": "dipole layers between amorphous silica and largely crystalline hafnia", "design": {"dopant": "B", "codopant": "Tc", "share": 75}, "added_cations_1e14_per_cm2": {"B": 1.81, "Tc": 5.44}, "method": "Learned potentials made this structure. NEP89 quenched the two films, and PET-MAD relaxed them, and then, with every mass set to 25 u, melted the middle of the stack at 5000 K, held it at 3200 K for 4.5 ps, cooled it to 1400 K in 9 ps and then to 100 K, and relaxed it. r²SCAN at 500 eV (PAW, Γ point, dipole correction) then relaxed it for up to 12 steps, towards 0.12 eV/Å. Atoms tagged 0 stayed where the potentials put them, and those tagged 2 moved as one body. The undoped stacks' and crystalline oxides' values were calculated beforehand in the DFT code, with the same PAW files. A threshold shift is the vacuum step of a blank, which is the same stack with a layer of HfO₂, less this stack's. In trials with Tc alone, no chain of bonds joined the silica to the hafnia in 8 of 11 cells. The shift of such a cell is that of two separate faces with the oxide between them, and not of a bonded gate stack.", "check_against_measurements": "This method missed its check: for six elements, differences between mean shifts were 0.32 V off, where 0.25 was allowed and predicting no change gives 0.44. That supports a large change's direction, and not its size. The other quantities are unchecked. No measured shift was compared for B. No measured shift was compared for Tc.", "limits": "There is no silicon channel, gate metal or fixed charge, and the layer was put at the interface by hand. The potentials have no explicit long-range electrostatics. PET-MAD's energies favour large dipoles more than r²SCAN's do, so it probably exaggerates differences between layers. The slab's free faces can set its gap. The melt's height is fixed by an assumed volume for each oxide, which the added thickness mostly repeats.", "note": "This is one small glass. Its step scatters from glass to glass by 0.6 to 1.2 V, depending on the layer, so only the mean of many is a prediction. A state's shares are as the DFT code divides it among the atoms, and another division would give other shares.", "zero_of_the_shifts": "The blank only adds HfO₂ to HfO₂, which should shift nothing, yet its vacuum step lies 0.26 ± 0.05 V from that of the stack with no layer, for an unknown cause. So the zero of these shifts is unsure by about that much, and those from the blank were mostly more negative than the measured ones.", "left_out_of_the_mean_because": "the gap was under 0.2 eV", "r2SCAN": {"vacuum_step_hafnia_less_silica_eV": 0.338, "slab_gap_eV": 0.088, "highest_filled_state_shares": {"Si": 0.0, "O": 0.95, "Hf": 0.04, "Tc": 0.0, "B": 0.0}, "lowest_empty_state_shares": {"Si": 0.02, "O": 0.48, "Hf": 0.0, "Tc": 0.5, "B": 0.0}, "threshold_shift_V": -0.959, "largest_force_left_eV_per_angstrom": 0.431, "dopants": {"B": {"effective_coordination_number": 1.97, "oxygen_bond_angstrom": 1.257, "share_of_its_oxygens_on_Si": 0.25, "share_of_its_oxygens_on_Hf": 0.5}, "Tc": {"effective_coordination_number": 3.9, "oxygen_bond_angstrom": 1.725, "share_of_its_oxygens_on_Si": 0.2, "share_of_its_oxygens_on_Hf": 0.36}}, "Si_O_Si_bridges": 44, "oxygens_on_one_Si": 8, "O_O_bonds": 0}, "structure_from_the_learned_potentials": {"cell_angstrom": [10.5, 10.5, 32.0], "elements": "Si O O Si Si O O O O Si O O O Si O Si O Si O O O O Si O Si Si Si Si O O Si O O O Si Si Si Si O O O O Si O O O Si O O O O O O O O Si O O O O O O O O O Si O Si O Si O Si O O O Hf O O Hf O Hf Hf Hf O O Hf Hf O Hf O O O Hf O Hf O O O O O Hf Hf O O Hf O Hf O O O O O O Hf Hf O O Hf O O O O O Hf O Hf O O O Hf O Hf O O O Hf Hf O O Hf O O O O O O O Tc O O O Tc O O O B O Tc O O O O Tc O O O B O O O Tc O Tc O O O", "tags": "01111010111010101101110001110011001101001000010100111111110111100010000121221121212121122221121111212221221111211112212212112222221221121211212111111111111111111111111111111111", "positions_angstrom": [[6.169, 8.598, 8.732], [0.404, 1.104, 11.999], [9.854, 3.23, 9.894], [0.666, 9.484, 14.421], [9.664, 5.158, 13.653], [3.147, 6.063, 6.973], [4.452, 6.235, 11.619], [7.966, 6.501, 6.229], [5.465, 8.127, 10.097], [7.538, 6.542, 12.296], [9.567, 4.201, 14.956], [3.481, 0.656, 8.392], [4.74, 4.715, 13.788], [1.668, 5.991, 7.663], [8.361, 9.431, 11.852], [1.436, 3.488, 6.364], [1.869, 9.576, 13.358], [1.442, 2.212, 12.566], [7.749, 8.847, 8.923], [0.66, 5.761, 13.733], [4.954, 1.205, 10.427], [1.817, 7.628, 11.563], [9.06, 3.06, 6.709], [9.16, 4.525, 7.354], [2.323, 1.757, 8.58], [10.422, 4.164, 11.08], [5.166, 4.909, 12.192], [0.916, 7.082, 10.37], [2.502, 4.258, 5.351], [5.231, 5.897, 5.573], [8.795, 7.812, 9.67], [9.414, 4.208, 12.354], [0.892, 1.212, 9.102], [1.892, 6.64, 9.143], [5.12, 7.739, 11.61], [0.187, 3.11, 15.384], [6.396, 6.218, 6.717], [2.645, 8.277, 12.773], [6.425, 4.864, 7.654], [9.197, 1.808, 7.743], [8.595, 6.377, 13.51], [5.918, 7.503, 7.572], [6.14, 3.351, 7.077], [2.119, 2.193, 7.028], [5.834, 2.175, 8.147], [2.956, 2.757, 9.702], [3.899, 4.96, 6.0], [4.063, 8.778, 12.218], [10.445, 3.09, 5.769], [4.702, 3.563, 6.328], [2.789, 7.208, 13.984], [2.986, 1.783, 12.242], [0.164, 5.698, 10.702], [1.296, 3.563, 11.687], [6.755, 5.111, 12.157], [3.886, 2.31, 10.977], [4.729, 3.593, 11.439], [9.041, 0.782, 10.262], [7.493, 2.953, 6.194], [6.305, 7.703, 17.112], [8.131, 6.931, 10.854], [10.3, 8.276, 10.138], [1.068, 2.538, 14.119], [9.209, 6.753, 8.561], [0.376, 6.528, 6.742], [5.028, 0.92, 8.811], [5.414, 1.154, 22.721], [9.854, 1.72, 9.225], [5.696, 10.062, 8.311], [9.309, 6.097, 7.112], [1.32, 4.409, 7.724], [1.49, 6.661, 14.823], [7.3, 10.24, 24.832], [6.38, 2.994, 20.536], [2.046, 2.504, 26.597], [5.551, 3.876, 25.122], [8.978, 3.27, 22.906], [4.789, 4.15, 18.692], [3.802, 6.459, 26.225], [2.051, 8.679, 22.989], [2.05, 3.874, 25.124], [2.049, 5.002, 21.055], [9.05, 9.126, 25.124], [6.47, 6.122, 21.856], [5.553, 5.314, 26.648], [5.566, 10.182, 21.308], [0.351, 7.651, 22.466], [7.299, 7.714, 24.64], [0.302, 6.461, 26.225], [0.297, 7.713, 24.64], [9.05, 7.755, 26.598], [7.309, 8.666, 20.912], [4.638, 2.174, 18.986], [5.552, 0.064, 26.647], [0.377, 2.561, 22.491], [4.21, 8.851, 20.768], [3.794, 3.468, 15.749], [7.598, 0.745, 21.593], [2.047, 7.754, 26.6], [5.775, 6.374, 19.446], [2.049, 9.125, 25.126], [7.302, 6.461, 26.224], [3.795, 7.713, 24.641], [0.647, 5.746, 22.201], [0.3, 1.211, 26.222], [0.3, 10.238, 24.834], [9.157, 9.964, 21.23], [3.658, 3.542, 20.918], [7.431, 2.404, 17.87], [1.087, 3.416, 16.637], [0.296, 2.462, 24.638], [2.699, 2.41, 18.598], [0.994, 3.239, 20.685], [7.106, 2.471, 22.538], [5.252, 4.772, 20.708], [9.05, 0.064, 26.648], [3.794, 2.462, 24.639], [3.755, 2.314, 22.54], [0.302, 4.99, 24.835], [2.051, 0.063, 26.648], [2.066, 1.285, 22.287], [5.548, 2.506, 26.593], [2.08, 3.706, 23.024], [3.795, 7.839, 22.406], [2.053, 5.313, 26.649], [3.801, 1.212, 26.223], [9.047, 2.506, 26.594], [3.8, 4.989, 24.834], [5.548, 7.755, 26.596], [9.05, 3.876, 25.122], [3.885, 1.057, 20.595], [7.301, 1.212, 26.221], [3.8, 10.238, 24.834], [5.396, 8.952, 22.98], [1.986, 7.334, 20.804], [5.55, 9.126, 25.124], [1.828, 1.378, 20.144], [7.296, 2.465, 24.637], [3.475, 7.944, 18.288], [2.658, 4.463, 17.41], [9.051, 5.314, 26.648], [9.386, 9.221, 23.022], [7.301, 4.991, 24.832], [3.855, 5.915, 21.741], [6.398, 7.655, 12.603], [9.947, 8.214, 20.732], [1.149, 10.415, 15.748], [5.811, 6.198, 17.651], [5.534, 3.747, 22.888], [8.841, 6.699, 22.634], [0.536, 7.999, 15.028], [9.143, 0.386, 12.143], [0.446, 1.017, 18.311], [7.015, 5.142, 17.149], [1.867, 5.874, 16.134], [4.273, 4.085, 14.791], [1.888, 9.881, 19.558], [2.095, 8.176, 19.208], [8.661, 0.289, 19.199], [8.077, 1.485, 12.769], [8.454, 6.064, 19.985], [9.839, 10.154, 13.828], [7.862, 6.969, 21.259], [6.309, 0.375, 15.359], [4.327, 5.843, 16.804], [9.225, 9.73, 16.906], [5.596, 0.779, 16.274], [9.65, 1.844, 15.863], [0.822, 7.814, 18.191], [8.819, 2.812, 20.129], [7.731, 1.747, 19.387], [2.144, 5.332, 19.078], [10.306, 0.479, 16.828], [4.842, 1.231, 17.219], [10.464, 0.936, 21.205], [6.126, 0.701, 19.512]]}, "structure_after_r2SCAN": {"cell_angstrom": [10.5, 10.5, 32.0], "elements": "Si O O Si Si O O O O Si O O O Si O Si O Si O O O O Si O Si Si Si Si O O Si O O O Si Si Si Si O O O O Si O O O Si O O O O O O O O Si O O O O O O O O O Si O Si O Si O Si O O O Hf O O Hf O Hf Hf Hf O O Hf Hf O Hf O O O Hf O Hf O O O O O Hf Hf O O Hf O Hf O O O O O O Hf Hf O O Hf O O O O O Hf O Hf O O O Hf O Hf O O O Hf Hf O O Hf O O O O O O O Tc O O O Tc O O O B O Tc O O O O Tc O O O B O O O Tc O Tc O O O", "tags": "01111010111010101101110001110011001101001000010100111111110111100010000121221121212121122221121111212221221111211112212212112222221221121211212111111111111111111111111111111111", "positions_angstrom": [[6.169, 8.598, 8.732], [0.327, 1.1, 11.986], [9.834, 3.222, 9.875], [0.541, 9.426, 14.377], [9.585, 5.16, 13.592], [3.147, 6.063, 6.973], [4.394, 6.243, 11.604], [7.966, 6.501, 6.229], [5.43, 8.146, 10.09], [7.472, 6.538, 12.265], [9.472, 4.22, 14.896], [3.481, 0.656, 8.392], [4.726, 4.793, 13.813], [1.668, 5.991, 7.663], [8.171, 9.495, 11.777], [1.436, 3.488, 6.364], [1.786, 9.565, 13.373], [1.381, 2.201, 12.56], [7.749, 8.847, 8.923], [0.587, 5.744, 13.618], [4.936, 1.22, 10.425], [1.792, 7.623, 11.568], [9.06, 3.06, 6.709], [9.16, 4.525, 7.354], [2.323, 1.757, 8.58], [10.386, 4.167, 11.06], [5.101, 4.923, 12.209], [0.906, 7.076, 10.369], [2.502, 4.258, 5.351], [5.231, 5.897, 5.573], [8.784, 7.807, 9.67], [9.335, 4.215, 12.29], [0.892, 1.212, 9.102], [1.892, 6.64, 9.143], [5.061, 7.746, 11.6], [0.076, 3.127, 15.344], [6.396, 6.218, 6.717], [2.591, 8.27, 12.801], [6.425, 4.864, 7.654], [9.197, 1.808, 7.743], [8.524, 6.382, 13.474], [5.918, 7.503, 7.572], [6.14, 3.351, 7.077], [2.119, 2.193, 7.028], [5.834, 2.175, 8.147], [2.946, 2.763, 9.696], [3.899, 4.96, 6.0], [4.011, 8.772, 12.246], [10.445, 3.09, 5.769], [4.702, 3.563, 6.328], [2.686, 7.198, 14.011], [2.91, 1.742, 12.216], [0.145, 5.691, 10.666], [1.244, 3.553, 11.684], [6.688, 5.116, 12.104], [3.846, 2.298, 10.993], [4.635, 3.596, 11.492], [9.016, 0.752, 10.22], [7.493, 2.953, 6.194], [5.992, 7.868, 16.971], [8.098, 6.934, 10.839], [10.28, 8.272, 10.153], [0.971, 2.52, 14.102], [9.209, 6.753, 8.561], [0.376, 6.528, 6.742], [5.028, 0.92, 8.811], [5.136, 1.407, 22.743], [9.854, 1.72, 9.225], [5.696, 10.062, 8.311], [9.309, 6.097, 7.112], [1.32, 4.409, 7.724], [1.347, 6.625, 14.777], [6.992, 10.494, 24.824], [6.058, 3.204, 20.474], [1.738, 2.758, 26.589], [5.242, 4.129, 25.114], [8.674, 3.517, 22.904], [4.434, 4.297, 18.608], [3.494, 6.713, 26.217], [1.756, 8.892, 22.934], [1.742, 4.128, 25.116], [1.73, 5.212, 21.019], [8.741, 9.38, 25.117], [6.157, 6.354, 21.764], [5.244, 5.568, 26.64], [5.258, 10.42, 21.323], [0.028, 7.903, 22.481], [6.99, 7.968, 24.632], [-0.006, 6.715, 26.217], [-0.011, 7.967, 24.632], [8.742, 8.009, 26.59], [7.016, 8.906, 20.912], [4.372, 2.335, 19.009], [5.244, 0.318, 26.64], [0.066, 2.805, 22.497], [3.92, 9.063, 20.763], [3.54, 3.59, 15.669], [7.3, 1.01, 21.567], [1.739, 8.008, 26.592], [5.471, 6.527, 19.322], [1.741, 9.379, 25.118], [6.994, 6.714, 26.216], [3.486, 7.967, 24.633], [0.362, 6.015, 22.156], [-0.008, 1.465, 26.214], [-0.008, 10.492, 24.826], [8.853, 10.204, 21.222], [3.356, 3.74, 20.881], [7.189, 2.585, 17.85], [0.897, 3.35, 16.65], [-0.012, 2.716, 24.63], [2.415, 2.525, 18.613], [0.697, 3.446, 20.68], [6.809, 2.723, 22.531], [4.932, 4.987, 20.661], [8.742, 0.318, 26.64], [3.485, 2.716, 24.631], [3.477, 2.565, 22.56], [-0.006, 5.244, 24.827], [1.742, 0.317, 26.641], [1.78, 1.535, 22.324], [5.239, 2.759, 26.586], [1.78, 3.965, 22.998], [3.51, 8.058, 22.398], [1.745, 5.566, 26.642], [3.492, 1.465, 26.215], [8.739, 2.759, 26.586], [3.492, 5.243, 24.827], [5.24, 8.009, 26.588], [8.742, 4.13, 25.114], [3.614, 1.258, 20.649], [6.993, 1.466, 26.213], [3.491, 10.492, 24.827], [5.09, 9.186, 22.973], [1.68, 7.546, 20.663], [5.241, 9.38, 25.116], [1.563, 1.583, 20.222], [6.987, 2.719, 24.63], [3.191, 8.139, 18.237], [2.437, 4.512, 17.458], [8.743, 5.568, 26.64], [9.073, 9.475, 23.014], [6.993, 5.245, 24.824], [3.546, 6.146, 21.657], [6.346, 7.659, 12.581], [9.67, 8.476, 20.721], [0.9, 10.333, 15.752], [5.514, 6.366, 17.536], [5.23, 4.005, 22.838], [8.532, 6.928, 22.607], [0.357, 7.943, 14.931], [9.068, 0.378, 12.088], [0.116, 1.043, 18.201], [6.71, 5.297, 17.042], [1.586, 5.829, 16.097], [4.147, 4.193, 14.781], [1.65, 10.135, 19.514], [1.81, 8.431, 19.133], [8.394, 0.487, 19.2], [8.057, 1.518, 12.718], [8.18, 6.362, 19.921], [9.722, 10.093, 13.735], [7.571, 7.206, 21.225], [5.867, 1.229, 15.017], [4.024, 5.982, 16.715], [8.854, 9.861, 16.868], [5.253, 1.357, 16.082], [9.471, 1.851, 15.722], [0.525, 8.126, 18.098], [8.523, 3.016, 20.145], [7.448, 1.947, 19.384], [1.834, 5.457, 19.023], [10.038, 0.502, 16.727], [4.584, 1.502, 17.178], [10.188, 1.162, 21.214], [5.847, 0.876, 19.484]]}, "run_times": ["melt and quench of 2 cells with the learned potential PET-MAD, 64 runs (176 atoms): 3,810 to 7,221 s each on 4 vCPUs (AMD EPYC).", "r²SCAN relaxation, 127 runs (176 atoms): 197 to 989 s each on 16 vCPUs (AMD EPYC, Intel Xeon).", "HSE06 single point, 3 runs (176 atoms): 1,290 to 1,454 s each on 16 vCPUs (AMD EPYC, Intel Xeon)."]}